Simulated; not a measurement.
{"material": "amorphous Y₀.₇Zr₀.₃O₁.₆₅ on Si", "family": "amorphous insulators on silicon, germanium and other cubic channels", "design": {"channel": "Si", "host": "Y", "guest": "Zr", "share": 0.3, "nitrogen": 0}, "what": "one cell of amorphous Y₀.₇Zr₀.₃O₁.₆₅", "formula": "Y26Zr11O61", "method": "Quenched from the melt with the learned potential PET-MAD, which also gave the vibrations, and relaxed with its cell in r²SCAN (our DFT code). The gap with vibrations is from one snapshot, so its difference from the gap at rest is noisy. A gap is at Γ. It passes over one filled level for every 20 anions, and up to as many empty ones that are spread over fewer than ten atoms. The optical permittivity is from r²SCAN in VASP.", "check_against_measurements": {"summary": "This method failed its check, against internal photoemission from one group on 12 channels and photoemission from seven groups on silicon. Between channels, a change in the insulator's conduction edge over the channel's valence edge was 0.68 eV off (root mean square), where 0.5 was allowed and predicting no change gives 0.70. A change of insulator was 0.69 eV off for electrons, against 0.64, and 0.87 for holes, against 0.92. Without silica, both were about twice as far off as predicting no change. Against internal photoemission, the conduction edges of insulators other than silica lay 0.5 eV too low on silicon, on average, and 0.5 eV too high on germanium. Barriers for holes were 0.7 eV too high on average, and Al₂O₃'s and HfO₂'s on silicon 0.9 to 2.3 eV too high. Nine of the alloy channels weren't compared, SiGe among them. The channel's gap, which the barrier for electrons subtracts, is unchecked, as are the density, the permittivity and the bonds.", "properties": {}}, "caveats": ["By our own rule, a cell is partly crystallised if its cations' strongest Bragg peak is over half a perfect crystal's. Glassy ones have 0.15 to 0.4 of it, and some lie between.", "The hybrid's gaps of these glasses can miss those of real films by about 2 eV either way. Silica's is 9.9 eV against a measured 8.9 (Afanas'ev and Stesmans, 2000)."], "quench_ps": 13.8, "partly_crystallised": false, "density_g_cm3": 5.125, "optical_permittivity_zz": 3.986, "gap_ev": {"r2scan": 4.429, "hse06": 5.457, "dielectric_dependent_pbe0": 6.21, "dielectric_dependent_pbe0_with_vibrations": 5.893}, "cations": {"Y": {"anions_around": 6.5, "median_bond_angstrom": 2.304}, "Zr": {"anions_around": 6.273, "median_bond_angstrom": 2.126}}, "largest_force_left_ev_angstrom": 0.053, "structure_from_learned_potential": {"lattice_angstrom": [[11.209, 0.0, 0.0], [0.0, 11.209, 0.0], [0.0, 0.0, 11.209]], "sites_fractional": [["O", 0.8994, 0.4058, 0.4871], ["Zr", 0.839, 0.2222, 0.8152], ["O", 0.2965, 0.1841, 0.7237], ["O", 0.2849, 0.6098, 0.1384], ["Y", 0.4022, 0.4492, 0.0669], ["Zr", 0.4014, 0.0163, 0.3778], ["O", 0.1425, 0.4126, 0.6132], ["Y", 0.1652, 0.15, 0.8739], ["O", 0.3229, 0.0754, 0.2148], ["O", 0.7317, 0.1474, 0.6884], ["Y", 0.1917, 0.4924, 0.269], ["O", 0.8182, 0.6486, 0.3247], ["O", 0.0249, 0.4957, 0.9318], ["O", 0.861, 0.6275, 0.7075], ["O", 0.0878, 0.0728, 0.2245], ["Y", 0.9497, 0.0707, 0.0708], ["Y", 0.7205, 0.0639, 0.5134], ["Y", 0.7, 0.9899, 0.2022], ["O", 0.088, 0.6484, 0.5155], ["Y", 0.4734, 0.2127, 0.8339], ["O", 0.1243, 0.6988, 0.8287], ["O", 0.3258, 0.34, 0.2456], ["Zr", 0.0159, 0.2927, 0.5842], ["Y", 0.6672, 0.3649, 0.5912], ["O", 0.4895, 0.011, 0.8331], ["O", 0.5461, 0.7184, 0.8098], ["O", 0.366, 0.5143, 0.639], ["O", 0.3006, 0.7428, 0.603], ["O", 0.7901, 0.6276, 0.034], ["Zr", 0.991, 0.3931, 0.0859], ["Zr", 0.1637, 0.6022, 0.9896], ["O", 0.7682, 0.821, 0.8412], ["Y", 0.6724, 0.7839, 0.3945], ["O", 0.8472, 0.3356, 0.9616], ["O", 0.063, 0.3233, 0.2541], ["O", 0.1444, 0.9838, 0.7579], ["O", 0.666, 0.1746, 0.9045], ["O", 0.6835, 0.2428, 0.4269], ["O", 0.6452, 0.9227, 0.6669], ["Zr", 0.7052, 0.7302, 0.6863], ["Y", 0.9884, 0.986, 0.3697], ["Y", 0.1928, 0.9018, 0.1553], ["Y", 0.6858, 0.5565, 0.1985], ["O", 0.8202, 0.375, 0.7222], ["O", 0.5644, 0.1401, 0.1699], ["O", 0.1202, 0.9309, 0.5047], ["Zr", 0.2099, 0.0506, 0.6096], ["O", 0.041, 0.5565, 0.1621], ["Y", 0.8513, 0.5205, 0.8625], ["Y", 0.6843, 0.2779, 0.0728], ["O", 0.8745, 0.0453, 0.8826], ["O", 0.8818, 0.9092, 0.146], ["O", 0.814, 0.1589, 0.1803], ["O", 0.1556, 0.1963, 0.521], ["O", 0.085, 0.7647, 0.0442], ["O", 0.3204, 0.8558, 0.329], ["O", 0.0129, 0.2168, 0.748], ["Y", 0.8649, 0.2831, 0.3331], ["Y", 0.935, 0.724, 0.1772], ["O", 0.5714, 0.3976, 0.1791], ["O", 0.5467, 0.7471, 0.5523], ["O", 0.1195, 0.994, 0.9907], ["Y", 0.0347, 0.8626, 0.8715], ["O", 0.5273, 0.611, 0.0726], ["O", 0.3246, 0.187, 0.9929], ["Zr", 0.2066, 0.2204, 0.1646], ["O", 0.0651, 0.2288, 0.0299], ["Y", 0.9028, 0.6062, 0.5083], ["Zr", 0.4567, 0.595, 0.4956], ["O", 0.3951, 0.1815, 0.4444], ["O", 0.3093, 0.5436, 0.8898], ["O", 0.5722, 0.9788, 0.3804], ["O", 0.6311, 0.7985, 0.1954], ["O", 0.5233, 0.3805, 0.9304], ["Zr", 0.6889, 0.9949, 0.834], ["O", 0.0769, 0.8077, 0.302], ["Y", 0.4489, 0.0306, 0.0463], ["O", 0.7961, 0.7658, 0.5388], ["Y", 0.6405, 0.7551, 0.9926], ["O", 0.5056, 0.3246, 0.6881], ["O", 0.6307, 0.5505, 0.6495], ["O", 0.5551, 0.6268, 0.3422], ["O", 0.3621, 0.9746, 0.5552], ["O", 0.7991, 0.9492, 0.376], ["Y", 0.4851, 0.5228, 0.7944], ["Y", 0.4513, 0.8592, 0.6906], ["Zr", 0.2015, 0.7731, 0.45], ["Y", 0.5091, 0.2832, 0.321], ["O", 0.3088, 0.6175, 0.3863], ["Y", 0.4297, 0.7208, 0.2092], ["O", 0.9178, 0.1496, 0.476], ["O", 0.495, 0.4182, 0.4646], ["O", 0.8248, 0.406, 0.1833], ["O", 0.1946, 0.4076, 0.0773], ["Y", 0.1932, 0.5932, 0.6836], ["O", 0.6373, 0.9523, 0.0077], ["Y", 0.3331, 0.3212, 0.5785], ["O", 0.3728, 0.8614, 0.0811]]}, "structure_after_r2scan": {"lattice_angstrom": [[10.9, 0.001, -0.136], [0.001, 11.358, -0.458], [-0.136, -0.458, 11.251]], "sites_fractional": [["O", 0.8788, 0.4077, 0.4887], ["Zr", 0.8415, 0.2139, 0.8119], ["O", 0.3005, 0.1911, 0.7339], ["O", 0.2815, 0.6056, 0.1323], ["Y", 0.3925, 0.4337, 0.057], ["Zr", 0.3951, 0.0268, 0.3886], ["O", 0.1323, 0.416, 0.6128], ["Y", 0.1672, 0.148, 0.8851], ["O", 0.319, 0.0805, 0.2304], ["O", 0.7006, 0.1853, 0.6808], ["Y", 0.1832, 0.5036, 0.2713], ["O", 0.8194, 0.652, 0.3195], ["O", 0.028, 0.489, 0.9264], ["O", 0.9059, 0.6322, 0.7018], ["O", 0.0785, 0.0833, 0.2281], ["Y", 0.944, 0.0643, 0.0691], ["Y", 0.715, 0.0791, 0.5095], ["Y", 0.6933, 0.9899, 0.209], ["O", 0.0979, 0.6346, 0.4747], ["Y", 0.5056, 0.206, 0.7978], ["O", 0.1541, 0.6985, 0.8301], ["O", 0.3102, 0.3447, 0.278], ["Zr", 0.0023, 0.2926, 0.5922], ["Y", 0.6793, 0.3686, 0.5886], ["O", 0.4857, 0.0108, 0.839], ["O", 0.5411, 0.7278, 0.811], ["O", 0.3655, 0.5245, 0.6279], ["O", 0.2943, 0.7509, 0.5951], ["O", 0.7907, 0.6223, 0.0302], ["Zr", 0.9845, 0.3972, 0.078], ["Zr", 0.1641, 0.6013, 0.9832], ["O", 0.7838, 0.8093, 0.8542], ["Y", 0.6774, 0.7851, 0.3997], ["O", 0.8356, 0.3415, 0.9471], ["O", 0.0505, 0.3369, 0.255], ["O", 0.1599, 0.9752, 0.7658], ["O", 0.6798, 0.1577, 0.9038], ["O", 0.6812, 0.2382, 0.4186], ["O", 0.6533, 0.9167, 0.6809], ["Zr", 0.7182, 0.7243, 0.6957], ["Y", 0.986, 0.991, 0.3666], ["Y", 0.1898, 0.9064, 0.1559], ["Y", 0.6807, 0.5555, 0.191], ["O", 0.8596, 0.358, 0.7106], ["O", 0.5598, 0.1436, 0.1676], ["O", 0.1085, 0.9322, 0.5087], ["Zr", 0.2011, 0.054, 0.6216], ["O", 0.0344, 0.5619, 0.1564], ["Y", 0.8526, 0.5198, 0.8408], ["Y", 0.6775, 0.2764, 0.0696], ["O", 0.8787, 0.0382, 0.8697], ["O", 0.8814, 0.9164, 0.159], ["O", 0.8056, 0.1566, 0.1753], ["O", 0.1552, 0.192, 0.5272], ["O", 0.0761, 0.7646, 0.0376], ["O", 0.318, 0.8619, 0.3288], ["O", 0.0189, 0.1917, 0.7392], ["Y", 0.8663, 0.2849, 0.3249], ["Y", 0.9271, 0.727, 0.1694], ["O", 0.5578, 0.3973, 0.178], ["O", 0.557, 0.7273, 0.5646], ["O", 0.122, 0.9919, 0.9943], ["Y", 0.0432, 0.8531, 0.8643], ["O", 0.5247, 0.6029, 0.0581], ["O", 0.3118, 0.1907, 0.0223], ["Zr", 0.1988, 0.2256, 0.1776], ["O", 0.0456, 0.2248, 0.0282], ["Y", 0.9081, 0.6007, 0.4939], ["Zr", 0.4539, 0.5969, 0.4828], ["O", 0.4131, 0.193, 0.4599], ["O", 0.31, 0.5193, 0.8945], ["O", 0.5679, 0.9792, 0.3833], ["O", 0.6367, 0.7948, 0.1954], ["O", 0.5252, 0.3588, 0.9263], ["Zr", 0.6918, 0.9774, 0.8529], ["O", 0.0761, 0.8159, 0.2948], ["Y", 0.4389, 0.0347, 0.0439], ["O", 0.7999, 0.7544, 0.5463], ["Y", 0.6379, 0.7463, 0.9949], ["O", 0.5031, 0.3461, 0.682], ["O", 0.6768, 0.543, 0.7194], ["O", 0.5534, 0.6367, 0.3336], ["O", 0.3598, 0.9837, 0.5618], ["O", 0.7977, 0.9465, 0.3862], ["Y", 0.4851, 0.5194, 0.8004], ["Y", 0.4486, 0.8573, 0.6946], ["Zr", 0.1997, 0.7817, 0.4398], ["Y", 0.5057, 0.2877, 0.32], ["O", 0.3137, 0.6317, 0.3701], ["Y", 0.4269, 0.7232, 0.2042], ["O", 0.9107, 0.1586, 0.4752], ["O", 0.537, 0.4402, 0.4615], ["O", 0.8161, 0.4014, 0.1784], ["O", 0.1893, 0.3961, 0.0873], ["Y", 0.1844, 0.6021, 0.6626], ["O", 0.6342, 0.9446, 0.0162], ["Y", 0.3188, 0.3203, 0.5876], ["O", 0.3729, 0.8639, 0.0851]]}, "run_times": ["r²SCAN and HSE06 on the channel's crystal in our DFT code (8 atoms): 26 s on 16 vCPUs (Intel Xeon).", "melt, quench and vibrations of the glass with PET-MAD, 6 runs (98 atoms): 1,967 to 2,085 s each on 4 vCPUs (AMD EPYC).", "r²SCAN relaxation of the glass in our DFT code, 6 runs (98 atoms): 103 to 769 s each on 16 vCPUs (AMD EPYC, Intel Xeon).", "levels of the glass in our DFT code, once with HSE06 and twice with dielectric-dependent PBE0, 6 runs (98 atoms): 238 to 758 s each on 16 vCPUs (AMD EPYC, Intel Xeon).", "melt and quench of the insulator on the channel with PET-MAD, 10 runs (210 atoms): 757 to 1,905 s each on 16 vCPUs (AMD EPYC, Intel Xeon).", "r²SCAN relaxation of the stack in our DFT code, 10 runs (210 atoms): 91 to 333 s each on 16 vCPUs (AMD EPYC, Intel Xeon)."]}